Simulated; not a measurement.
{"formula": "V4Fe5Zn", "space_group": "P4/mmm", "property": "magnetocrystalline anisotropy and orbital moments", "method": {"name": "r²SCAN with spin–orbit coupling, in the projected form, by second variation, summed by tetrahedra", "program": "dft", "known_error": "On 20 ferromagnetic metals in our tests, given their measured structures and orders, it had the measured easy direction for 16 and the anisotropy constant within a factor of two for 10, but another order can reverse its sign. r²SCAN has no unique form for spins that can tilt. On 60 random magnets with small cells, in the DFT code but with smearing, older PAW data and coarser k-meshes, the spin–orbit part in its multicollinear form, which we trust less, differed from the projected form's by a median of 21%, and had the other sign for 6. In the projected form, second variation came within 10% of self-consistent runs for 56 of the 58 of those that had both."}, "notes": ["The anisotropy is for 0 K, and includes the dipolar energy. We haven't tested the orbital moments against measurements.", "The remaining notes are on the crystal's structure and ground state.", "r²SCAN puts the magnetic metals Cr, Fe and Co too low in energy beside many of their compounds, so one that has been made can seem unstable, most of all where that element is among its competing phases.", "r²SCAN can give a metal moments that are too large, or that the real one lacks, and can choose the wrong order."], "structure": {"cell": {"a": 2.952, "c": 14.406}, "sites": [["V", "2g", 0, 0, 0.1024], ["V", "2g", 0, 0, 0.307], ["Fe", "1c", 0.5, 0.5, 0], ["Fe", "2h", 0.5, 0.5, 0.2021], ["Fe", "2h", 0.5, 0.5, 0.3974], ["Zn", "1b", 0, 0, 0.5]], "relaxed_in": "r²SCAN", "starting_structure": "a calculated one from the Open Quantum Materials Database"}, "values": {"anisotropy_constant_MJ_per_m3": -0.33, "anisotropy_energy_meV_per_magnetic_atom": -0.029, "easy_plane_at_right_angles_to": "c", "direction_is_clear_of_the_k_point_error": true, "orbital_moments_μB": {"spins along c": {"V1": -0.027, "V2": -0.02, "Fe1": 0.048, "Fe2": 0.049, "Fe3": 0.053}, "spins along a": {"V1": -0.026, "V2": -0.023, "Fe1": 0.05, "Fe2": 0.052, "Fe3": 0.058}}}, "ground_state": {"method": "r²SCAN", "program": "dft", "energy_above_hull_meV_per_atom": 89, "magnetic_order": "antiferromagnetic"}, "notes_on_the_results": {"notes": ["In the calculated order, spins are opposed in all of the Fe3–V2 pairs at 2.46 Å and in all of the Fe2–V1 pairs at 2.53 Å. An element's sites are numbered as they come in the structure. The real crystal's pattern can be another.", "Spin–orbit coupling is added to the collinear state by second variation. In r²SCAN the spin moments within atomic spheres are V1 ±1.40, V2 ±1.28, Fe1 ±2.53, Fe2 ±2.48, Fe3 ±2.19 μB. The magnetic atoms are taken to be those of V1, V2, Fe1, Fe2 and Fe3.", "The spins lie in the plane at right angles to c. Along c they cost 0.0287 meV per magnetic atom more, so K = −0.330 MJ/m³, to within about 0.062 from the k-points and how they are summed.", "In meV per magnetic atom, the energy along a less that along c is made of −0.0185 from spin–orbit coupling in second variation with smearing, −0.0038 from removing the smearing and −0.0065 from the dipolar fields between the atoms (without a sample's shape). Half the change in each element's spin–orbit energy is V −0.0001, Fe −0.0183, Zn +0.0006. That splits what two elements cause together equally between them, and would add up to the first part if second order were exact.", "Orbital moments are means over a site's atoms, projected on orthogonalised (Löwdin) atomic orbitals, in second variation, and positive where parallel to the atom's spin.", "The dipolar part is summed over the spin density of the run without spin–orbit coupling. It leaves out each atom's field on itself, taking an atom to be all the points that lie nearest to it. With touching spheres as the atoms, it would be −0.0058 meV per magnetic atom, in place of −0.0065.", "In its projected form, r²SCAN sees the spin density only along the direction that is being tested, so a tilt of the spins away from that direction has no exchange field.", "The finest k-mesh has 1,296 points. The directions' energies are summed on it by tetrahedra, which have no smearing but converge more slowly with the k-mesh. The density, the spin and orbital moments and the elements' shares have a Gaussian smearing of 0.1 eV. The PAW data and the cutoff, of 561 eV, are the defaults of the DFT code."]}, "run_times": {"this_property": ["r²SCAN single point (20 atoms, 162 k-points, spin-polarised): 29 s on 8 vCPUs (Intel Xeon).", "NumPy and SciPy, dipolar sum over the spin density: 7 s on 8 vCPUs (Intel Xeon).", "r²SCAN single point with force-theorem magnetic anisotropy, continued from the converged state, 2 runs (20 atoms, 162 k-points, spin-polarised): 94 s and 6.0 min (1,296-point k-mesh for the non-self-consistent bands) on 8 vCPUs (Intel Xeon).", "Together these used 65 vCPU-minutes."]}}